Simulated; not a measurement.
{"formula": "VAsTe4", "space_group": "C2/m", "property": "relaxed structure and formation energy", "method": {"name": "r²SCAN+rVV10", "program": "dft", "known_error": "On layered crystals in our tests, it missed measured formation enthalpies by 0.08 eV per atom and volumes by 1.9% on average. Its competing phases and elements may have used any of our builds. Put on one zero, their energies agreed within 0.13 meV per atom in nine of ten, but about one magnetic run in fifty ended in another state."}, "notes": ["A learned potential took the relaxation's first steps, and DFT finished it. No distortion of lower symmetry was looked for, except any that an order of spins or orbitals brings, so the crystal may be unstable against one.", "The values with spin–orbit coupling rest on a further run, with no atom moved and the spins started along c. All the others leave it out.", "The hull is built from a list of measured and predicted phases of these elements, in the same method. Most of those were relaxed by a learned potential and then loosely by DFT, which in a few left the potential's cell as it was.", "In our tests the cohesive energies of 22 transition metals missed by 0.4 eV per atom on average, and a compound carries its elements' errors in proportion.", "The states at the Fermi level are averaged over about 0.1 eV.", "A label such as Te1 counts that element's sites, in the structure's order.", "The formation energy is relative to bcc V, grey As and trigonal Te.", "Our list of phases has no other structure of this formula, so none was compared.", "r²SCAN+rVV10 can give a metal moments that are too large, or that the real one lacks, and can choose the wrong order."], "caution": "Some of these results are doubtful; see the notes after them.", "structure": {"cell": {"a": 13.496, "b": 3.55, "c": 7.125, "beta": 98.47}, "sites": [["V", "2a", 0, 0, 0], ["As", "2d", 0, 0.5, 0.5], ["Te", "4i", 0.1253, 0, 0.3411], ["Te", "4i", 0.3781, 0, 0.1407]], "relaxed_in": "r²SCAN+rVV10", "before_relaxation": {"source": "a calculated one from the Alexandria database", "space_group": "C2/m", "cell": {"a": 14.121, "b": 3.577, "c": 7.182, "beta": 98.06}, "sites": [["V", "2a", 0, 0, 0], ["As", "2d", 0, 0.5, 0.5], ["Te", "4i", 0.1195, 0, 0.3322], ["Te", "4i", 0.3837, 0, 0.1411]]}}, "values": {"formation_energy_eV_per_atom": -0.188, "energy_above_hull_meV_per_atom": 89, "cohesive_energy_eV_per_atom": 3.19, "band_gap_eV": 0.0, "states_at_fermi_level_per_eV_per_atom": 0.31, "unenhanced_sommerfeld_coefficient_mJ_per_K2_per_mol_of_atoms": 0.73, "density_g_per_cm3": 6.26, "volume_Å3_per_atom": 28.14, "magnetic_order": "ferromagnetic", "kind_of_order_is_decided_in_this_method": false, "net_moment_μB_per_formula_unit": 1.39, "formation_energy_with_spin_orbit_eV_per_atom": -0.19, "band_gap_with_spin_orbit_eV": 0.0, "states_at_fermi_level_with_spin_orbit_per_eV_per_atom": 0.27, "dimensions_of_bonding": 2, "is_polar": false, "nearest_neighbours_Å": {"V–Te": 2.71, "As–Te": 2.8}, "neighbours": {"V": "6 Te (4 at 2.71 and 2 at 2.75 Å) [VTe₆ octahedron, angles 82 to 98°]", "As": "6 Te (4 at 2.80 and 2 at 2.83 Å)", "Te1": "1 V at 2.75 Å and 2 As at 2.80 Å", "Te2": "2 V at 2.71 Å and 1 As at 2.83 Å"}, "shortest_distances_of_other_pairs_Å": {"V–V": 3.55}, "lowest_mixture_of_other_formulas": [{"formula": "VTe2", "space_group": "Pa-3", "share_of_atoms": 0.5, "formation_energy_eV_per_atom": -0.547, "structure_is_by_analogy": true}, {"formula": "As2Te3", "space_group": "C2/m", "share_of_atoms": 0.417, "formation_energy_eV_per_atom": -0.007, "structure_is_from": "the Materials Project"}, {"formula": "Te", "share_of_atoms": 0.083}], "energy_above_that_mixture_meV_per_atom": 89}, "notes_on_the_results": {"notes": ["The strongest bonds, judged by their lengths, form layers, and the shortest contact between those is Te–Te at 3.89 Å.", "The magnetic order is undecided, since the lowest states are too close to rank with confidence."]}, "run_times": {"relaxation_and_ground_state": ["The learned potential PET-OMat, first guess at the structure, which DFT may not use (6 atoms): 9 s on 4 vCPUs (AMD EPYC).", "r²SCAN+rVV10 single point, 3 runs (6 atoms): from 8 s (200 k-points, light settings) to 18 s (192 k-points, spin-polarised, light settings) on 4 vCPUs (AMD EPYC), summing to 36 s.", "r²SCAN+rVV10 single point, 9 runs (spin-polarised, light settings): from 6 s (6 atoms, 200 k-points) to 26 s (24 atoms, 60 k-points) on 16 vCPUs (AMD EPYC), summing to 1.9 min.", "r²SCAN+rVV10 relaxation, 6 runs (spin-polarised): from 23 s (6 atoms, 240 k-points, 8 steps) to 1.9 min (24 atoms, 160 k-points, 4 steps) on 16 vCPUs (AMD EPYC), summing to 5.1 min.", "r²SCAN+rVV10 single point with band energies (6 atoms, 640 k-points, bands at 348 k-points, spin-polarised): 24 s on 16 vCPUs (AMD EPYC).", "r²SCAN+rVV10 single point with density of states (6 atoms, 128 k-points, 1,024-point k-mesh for the density of states, spin-polarised): 13 s on 16 vCPUs (AMD EPYC).", "r²SCAN+rVV10+SOC single point with density of states (6 atoms, 128 k-points, 1,024-point k-mesh for the density of states): 35 s on 16 vCPUs (AMD EPYC).", "Together these used 2.2 vCPU-hours."]}}